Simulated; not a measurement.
{"formula": "Na3Sc3CrTe8", "space_group": "R-3m", "property": "band gap", "method": {"name": "HSE06, without phonons or spin–orbit coupling", "program": "dft", "known_error": "In our tests HSE06 left no gap in two magnets that are measured to have one of about 1 eV or more."}, "notes": ["The calculation keeps the crystal's symmetry, so it could miss a gap that needs orbitals or charges to order, or atoms to pair.", "The remaining notes are on the crystal's structure and ground state.", "r²SCAN+rVV10 can give a metal moments that are too large, or that the real one lacks, and can choose the wrong order."], "structure": {"cell": {"a": 8.145, "c": 22.911}, "sites": [["Na", "9d", 0.5, 0, 0.5], ["Sc", "9e", 0.5, 0, 0], ["Cr", "3a", 0, 0, 0], ["Te", "6c", 0, 0, 0.2588], ["Te", "18h", 0.1607, 0.8393, 0.072]], "relaxed_in": "r²SCAN+rVV10", "starting_structure": "a calculated one from the Alexandria database"}, "values": {"band_gap_eV": 0.0}, "ground_state": {"method": "r²SCAN+rVV10", "program": "dft", "energy_above_hull_meV_per_atom": 44, "band_gap_eV": 0.0, "band_gap_with_spin_orbit_eV": 0.0, "magnetic_order": "ferromagnetic"}, "notes_on_the_results": {"notes": ["Neither spin has a gap at the Fermi level in HSE06.", "The remaining notes are on the crystal's structure and ground state.", "The ground state's Fermi level lies about 0.6 eV below a gap of about 0.4 eV, with 1 hole between them for every 15 atoms."]}, "run_times": {"this_property": ["HSE06 single point with band energies (15 atoms, 50 k-points, bands at 6 k-points, spin-polarised): 2.8 min on 16 vCPUs (Intel Xeon).", "HSE06 single point with band energies (15 atoms, 50 k-points, bands at 6 k-points, spin-polarised): 1.8 min on 32 vCPUs (Intel Xeon).", "PBEsol+U single point, 6 runs (15 atoms, 9 k-points, spin-polarised): 12 to 18 s each on 4 vCPUs (Intel Xeon), summing to 94 s.", "PBEsol+U search for the lowest filling of the orbitals (15 atoms, 9 k-points, spin-polarised, light settings): 2.6 min on 4 vCPUs (Intel Xeon).", "Together these used 2.0 vCPU-hours."]}}